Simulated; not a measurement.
{"formula": "Sm4GaSbS9", "space_group": "Aea2", "property": "the band gap in LAK, TASK, mTASK or HLE17, semilocal stand-ins for a hybrid", "method": {"name": "a meta-GGA made for gaps, starting from the crystal as relaxed in r²SCAN", "program": "VASP 6.6.1", "settings": {"functional": "mTASK"}, "run_in": "mTASK", "in_general": "Each meta-GGA is self-consistent on the ground state's structure and magnetic order, without spin–orbit coupling. Against measured gaps, our mean signed errors for s–p semiconductors and for insulators over 4.5 eV were: TASK +0.1 and −0.5 eV, mTASK +0.4 and +0.5, LAK −0.2 and −2.4, HLE17 −0.3 and −1.7, and r²SCAN −0.6 and −2.5. All were low for oxides with empty d shells, and TASK averaged −0.7 in oxides and fluorides. VASP gives the levels, and our own scripts find the band edges. Any check in GPAW calls Libxc through a wrapper of our own for LAK and HLE17, and makes some of its PAW files afresh.", "caveats": ["Our PAW files hold the 4f electrons of Sm in the core, as those of a trivalent ion, so its 4f moments and levels are left out unless a method treats that shell by name."]}, "values": {"band_gap_in_mTASK_in_eV": 3.45, "excess_of_the_least_direct_gap_over_the_band_gap_in_mTASK_in_eV": 0.03}, "structure": {"cell": {"a": 13.695, "b": 14.084, "c": 14.335}, "sites": [["Sm", "8b", 0.1, 0.1726, 0], ["Sm", "8b", 0.1042, 0.1105, 0.45], ["Sm", "8b", 0.1836, 0.1663, 0.7178], ["Sm", "8b", 0.1864, 0.391, 0.4904], ["Ga", "8b", 0.0917, 0.3956, 0.2271], ["Sb", "8b", 0.1137, 0.4218, 0.7636], ["S", "4a", 0, 0, 0.0067], ["S", "4a", 0, 0, 0.6375], ["S", "8b", 0.0081, 0.1922, 0.8203], ["S", "8b", 0.0692, 0.2533, 0.5752], ["S", "8b", 0.0806, 0.0927, 0.2533], ["S", "8b", 0.1001, 0.4094, 0.9342], ["S", "8b", 0.1883, 0.303, 0.1328], ["S", "8b", 0.1986, 0.4863, 0.3133], ["S", "8b", 0.2454, 0.2332, 0.3853], ["S", "8b", 0.2473, 0.0581, 0.0702]], "relaxed_in": "r²SCAN", "starting_structure": "a measured one from the Crystallography Open Database"}, "notes_on_the_results": {"notes": ["Band gap in mTASK, by VASP, on the structure that r²SCAN gave: 3.45 eV, indirect, from a point near k = (0.33, 0, 0) to a point near k = (0.25, 0, 1). The least direct gap is 3.48 eV, at a point near k = (0.28, 0, 0). Here k is in the reciprocal axes of the conventional cell.", "Band gap in r²SCAN itself, by our DFT code in the ground state: 2.57 eV, indirect, from a point near k = (0.33, 0, 0) to the zone-boundary point k = (0, 0, 1)."]}, "run_times": {"this_calculation": ["VASP, mTASK ground state and band-edge search (60 atoms, 8 k-points): 2.8 h on 16 vCPUs (Intel Xeon)."]}}